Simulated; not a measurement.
{"formula": "Tl2TeS3", "space_group": "Pnma", "property": "electric field gradients and quadrupole couplings", "method": {"name": "r²SCAN+rVV10", "program": "dft", "known_error": "In our tests on 74 crystals, 83 quadrupole couplings of various elements lay typically 10% from the measured ones, and within 25% four times in five, though small ones can be far off."}, "notes": ["The gradients are for atoms at rest. Vzz is the tensor's principal value of largest size. A coupling is the size of eQVzz/h, for the isotope's tabulated quadrupole moment Q (Stone, IAEA, INDC(NDS)-0833, 2021). A site's number counts its element's sites in the structure's order.", "Spin–orbit coupling is left out, which can move the gradients at and beside Tl and Te. In our tests it moved some heavy elements' by next to nothing, and Bi's in Bi₂Se₃ by over half.", "We haven't compared a gradient at Tl with measurement, so the known error doesn't cover it.", "The remaining notes are on the crystal's structure and ground state.", "The gap in r²SCAN+rVV10 is typically 20 to 30% too narrow, by our tests.", "With spin–orbit coupling a gap in r²SCAN+rVV10 is usually too narrow, so it needn't be nearer the real one than the gap without."], "values": {"sites": {"Tl": {"Vzz_1e21_V_per_m2": -5.17, "asymmetry": 0.78}, "Te": {"Vzz_1e21_V_per_m2": -33.0, "asymmetry": 0.03}, "S1": {"Vzz_1e21_V_per_m2": 18.9, "asymmetry": 0.05, "Vzz_axis": "towards a neighbouring Te", "isotope": "33S", "quadrupole_coupling_size_MHz": 31.8, "highest_NQR_line_MHz": 15.9}, "S2": {"Vzz_1e21_V_per_m2": 17.5, "asymmetry": 0.1, "Vzz_axis": "towards a neighbouring Te", "isotope": "33S", "quadrupole_coupling_size_MHz": 29.4, "highest_NQR_line_MHz": 14.7}}}, "structure": {"cell": {"a": 8.087, "b": 13.494, "c": 5.981}, "sites": [["Tl", "8d", 0.1772, 0.079, 0.1879], ["Te", "4c", 0.3887, 0.25, 0.7431], ["S", "4c", 0.4242, 0.25, 0.3477], ["S", "8d", 0.0567, 0.1096, 0.6685]], "relaxed_in": "r²SCAN+rVV10", "starting_structure": "a measured one from the Crystallography Open Database"}, "ground_state": {"method": "r²SCAN+rVV10", "program": "dft", "energy_above_hull_meV_per_atom": 0, "magnetic_order": "none"}, "notes_on_the_results": {"notes": ["By Löwdin's projections, S1's p orbital along the axis of Vzz holds 1.19 electrons, and the two across it 1.67 each on average; S2's p orbital along the axis of Vzz holds 1.21 electrons, and the two across it 1.69 each on average. These counts move charge from anions to cations, so they compare only between sites with like neighbours, and to about 0.03 electron. In our tests such counts followed large changes of a gradient, but not always those of about 10%."]}, "run_times": {"this_property": ["r²SCAN+rVV10 single point with electric field gradients (24 atoms, 60 k-points): 17 s on 16 vCPUs (AMD EPYC).", "r²SCAN+rVV10 single point (24 atoms, 60 k-points): 21 s on 16 vCPUs (AMD EPYC).", "Together these used 10 vCPU-minutes."]}}